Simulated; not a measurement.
{"formula": "BaPd2Al", "space_group": "R-3m", "property": "relaxed structure and formation energy", "method": {"name": "r²SCAN", "program": "dft", "known_error": "On alloys and other crystals with few anions or none in our tests, it missed measured formation enthalpies by 0.05 eV per atom and volumes by 1.5% on average. Its competing phases and elements may have used any of our builds. Put on one zero, their energies agreed within 0.13 meV per atom in nine of ten, but about one magnetic run in fifty ended in another state."}, "notes": ["A learned potential took the relaxation's first steps, and DFT finished it. No distortion of lower symmetry was looked for, except any that an order of spins or orbitals brings, so the crystal may be unstable against one.", "The hull is built from a list of measured and predicted phases of these elements, in the same method. Most of those were relaxed by a learned potential and then loosely by DFT, which in a few left the potential's cell as it was.", "In our tests the cohesive energies of 22 transition metals missed by 0.4 eV per atom on average, and a compound carries its elements' errors in proportion.", "The states at the Fermi level are averaged over about 0.1 eV.", "The formation energy is relative to bcc Ba, fcc Pd (ferromagnetic in r²SCAN, unlike the real metal; the moments lower that metal by about 10 meV per Pd atom) and fcc Al."], "structure": {"cell": {"a": 4.387, "c": 17.127}, "sites": [["Ba", "3a", 0, 0, 0], ["Pd", "6c", 0, 0, 0.1976], ["Al", "3b", 0, 0, 0.5]], "relaxed_in": "r²SCAN", "before_relaxation": {"source": "a calculated one from the Alexandria database", "space_group": "R-3m", "cell": {"a": 4.442, "c": 17.11}, "sites": [["Ba", "3a", 0, 0, 0], ["Pd", "6c", 0, 0, 0.1971], ["Al", "3b", 0, 0, 0.5]]}}, "values": {"formation_energy_eV_per_atom": -0.745, "energy_above_hull_meV_per_atom": 20, "cohesive_energy_eV_per_atom": 4.2, "band_gap_eV": 0.0, "states_at_fermi_level_per_eV_per_atom": 0.48, "unenhanced_sommerfeld_coefficient_mJ_per_K2_per_mol_of_atoms": 1.13, "density_g_per_cm3": 6.58, "volume_Å3_per_atom": 23.79, "magnetic_order": "none", "dimensions_of_bonding": 3, "is_polar": false, "nearest_neighbours_Å": {"Pd–Al": 2.59, "Ba–Pd": 3.38}, "neighbours": {"Ba": "8 Pd (2 at 3.38 and 6 at 3.44 Å) and 6 Al at 3.82 Å", "Pd": "3 Al at 2.59 Å, 3 Pd at 2.75 Å and 4 Ba (1 at 3.38 and 3 at 3.44 Å)", "Al": "6 Pd at 2.59 Å and 6 Ba at 3.82 Å"}, "lowest_mixture_of_other_formulas": [{"formula": "PdAl", "space_group": "P2_13", "share_of_atoms": 0.5, "formation_energy_eV_per_atom": -0.926, "structure_is_from": "the Materials Project"}, {"formula": "BaPd", "space_group": "P6_3/mmc", "share_of_atoms": 0.5, "formation_energy_eV_per_atom": -0.589, "structure_is_from": "the Materials Project"}], "energy_above_that_mixture_meV_per_atom": 12}, "notes_on_the_results": {"notes": ["The crystal lies 20 meV per atom above another structure of this formula, one from OQMD in space group Pmmn. That structure has a formation energy of −0.765 eV per atom and 23.9 Å³ per atom, and is listed with 8 atoms in its primitive cell. On its own mesh of k-points, that structure's gap is zero in r²SCAN.", "No lower state came from starting with parallel spins."]}, "run_times": {"relaxation_and_ground_state": ["The learned potential PET-MAD, first guess at the structure, which DFT may not use (4 atoms): 14 s on 4 vCPUs (AMD EPYC).", "r²SCAN single point, 4 runs (4 atoms): from 6 s (108 k-points, spin-polarised) to 10 s (320 k-points, spin-polarised, light settings) on 4 vCPUs (AMD EPYC), summing to 29 s.", "r²SCAN relaxation (4 atoms, 500 k-points, 5 steps): 17 s on 4 vCPUs (AMD EPYC).", "r²SCAN relaxation (4 atoms, 2,560 k-points, 5 steps): 9 s on 16 vCPUs (AMD EPYC).", "r²SCAN single point with band energies (4 atoms, 500 k-points, bands at 264 k-points): 11 s on 4 vCPUs (AMD EPYC).", "Together these used 7.1 vCPU-minutes."]}}